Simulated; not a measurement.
{"formula": "Na2PdH2", "space_group": "I4/mmm", "property": "Seebeck coefficient against doping and temperature", "of": {"carriers": "holes"}, "method": {"name": "Boltzmann equation at a constant relaxation time, on r²SCAN's bands with spin–orbit coupling", "program": "The DFT code and BoltzTraP2 26.3.1", "known_error": "In our tests on six undoped semimetals at 300 K, it had the wrong sign in four, and missed the measured coefficients by 9 to 177 μV/K. In later tests with the DFT code on ScAs and WSi₂, whose bands overlap by over 1 eV, it had the right signs, and missed their small coefficients by up to 7 μV/K. Our only test on a doped crystal whose bands overlap by over 0.1 eV in r²SCAN was Cu₃SbSe₄, which is really a semiconductor, and there it missed measured coefficients by up to 340 μV/K."}, "notes": ["BoltzTraP2 interpolated the bands from 684 k-points that symmetry leaves distinct, and misses further points near the edges by about 1 meV.", "Each mass is that of one parabolic band with as many holes and the same conductivity or Seebeck coefficient. Those are of the holes alone, and count the undoped crystal's own among them.", "While one sign of carrier conducts, the coefficient depends on how the relaxation time changes with energy, and not on its length. The second set of values has scattering in proportion to the density of states, which in doped crystals missed measurements by more, nearly always falling short, and sometimes had the wrong sign. Among undoped semimetals it had the measured sign in CoSi, NbP, NbAs, TaAs and ScAs, but on r²SCAN's bands not in Fe₂VAl.", "Doping only moves the Fermi level in the static crystal's bands, which is crude at 10²¹ per cm³. Phonon drag and polarons are left out, and whether the crystal can be so doped or so heated isn't calculated."], "caution": "Some of these results are doubtful; see the notes after them.", "structure": {"cell": {"a": 3.541, "c": 11.252}, "sites": [["Na", "4e", 0, 0, 0.3602], ["Pd", "2a", 0, 0, 0], ["H", "4e", 0, 0, 0.1498]], "relaxed_in": "r²SCAN", "starting_structure": "a calculated one from the Materials Project"}, "values": {"net_doping_per_cm3": [1e+18, 1e+19, 1e+20, 1e+21], "seebeck_coefficient_microvolt_per_K": {"300 K": [-28, -28, -28, 14], "600 K": [-45, -45, -44, 20], "900 K": [-55, -55, -53, 20]}, "seebeck_coefficient_with_scattering_by_density_of_states_microvolt_per_K": {"300 K": [-15, -14, -11, 3], "600 K": [-29, -29, -23, 7], "900 K": [-40, -39, -34, 3]}, "seebeck_coefficient_by_axis_microvolt_per_K": {"a": {"300 K": [-27, -27, -27, 14], "600 K": [-44, -44, -43, 20], "900 K": [-54, -54, -51, 20]}, "c": {"300 K": [-44, -45, -51, 27], "600 K": [-79, -80, -86, 5], "900 K": [-100, -100, -106, -30]}}, "conductivity_over_relaxation_time_1e18_per_ohm_m_s": {"300 K": [62, 62, 57, 48], "600 K": [63, 63, 59, 49], "900 K": [67, 66, 63, 52]}, "conductivity_over_relaxation_time_by_axis_1e18_per_ohm_m_s": {"a": {"300 K": [90, 89, 83, 71], "600 K": [92, 92, 86, 73], "900 K": [97, 96, 91, 77]}, "c": {"300 K": [6.3, 6.2, 5.5, 1.3], "600 K": [6.1, 6.1, 5.4, 1.5], "900 K": [6.3, 6.2, 5.6, 2.0]}}, "undoped_seebeck_coefficient_microvolt_per_K": {"300 K": -28, "600 K": -45, "900 K": -55}, "undoped_seebeck_coefficient_with_scattering_by_density_of_states_microvolt_per_K": {"300 K": -15, "600 K": -29, "900 K": -40}, "undoped_seebeck_coefficient_by_axis_microvolt_per_K": {"a": {"300 K": -27, "600 K": -44, "900 K": -54}, "c": {"300 K": -44, "600 K": -79, "900 K": -100}}, "undoped_conductivity_over_relaxation_time_1e18_per_ohm_m_s": {"300 K": 62, "600 K": 63, "900 K": 67}, "undoped_conductivity_over_relaxation_time_by_axis_1e18_per_ohm_m_s": {"a": {"300 K": 90, "600 K": 92, "900 K": 97}, "c": {"300 K": 6.3, "600 K": 6.2, "900 K": 6.3}}, "undoped_carriers_of_each_sign_per_cm3": {"300 K": 2.9e+20, "600 K": 3.2e+20, "900 K": 3.6e+20}, "fermi_level_below_the_valence_band_top_eV": {"300 K": [0.16, 0.16, 0.18, 0.43], "600 K": [0.16, 0.16, 0.18, 0.42], "900 K": [0.17, 0.17, 0.19, 0.42]}, "conductivity_mass_in_electron_masses": {"300 K": [0.41, 0.41, 0.42, 0.59], "600 K": [0.44, 0.44, 0.45, 0.6], "900 K": [0.47, 0.47, 0.48, 0.61]}, "seebeck_mass_in_electron_masses": {"300 K": [0.62, 0.62, 0.6, 0.49], "600 K": [0.62, 0.62, 0.6, 0.52], "900 K": [0.61, 0.6, 0.6, 0.59]}, "highest_power_factor_over_relaxation_time_1e10_W_per_m_K2_s": {"300 K": 0.93, "600 K": 2.0, "900 K": 2.0}, "doping_at_that_power_factor_per_cm3": {"300 K": 1e+21, "600 K": 1e+21, "900 K": 1e+21}, "seebeck_coefficient_at_that_power_factor_microvolt_per_K": {"300 K": 14, "600 K": 20, "900 K": 20}, "overlap_of_these_bands_eV": 0.33}, "ground_state": {"method": "r²SCAN", "program": "dft", "energy_above_hull_meV_per_atom": 0, "magnetic_order": "none"}, "notes_on_the_results": {"notes": ["The undoped crystal's own electrons and holes change the coefficient by 10 μV/K or more up to 10²⁰ per cm³ at 300 K, up to 10²¹ at 600 K and up to 10²¹ at 900 K, and the second set's often at heavier doping and lower temperature too. Those values, of which some even have their sign reversed, hang on the overlap, and on giving electrons and holes the same relaxation time. r²SCAN can close a real gap. HSE06 gives these bands no gap.", "The bands have an overlap of 0.33 eV, against an overlap of 0.32 eV without spin–orbit coupling. A narrow gap or an overlap can change much with the method, and these results with it.", "Within 0.3 eV of their top, the valence bands have maxima at the zone-boundary point k = (0.5, 0.5, 0) (one valley). Here k is in the reciprocal axes of the conventional cell. Valleys with a barrier of under 15 meV between them count as one.", "If the real crystal has a gap, even HSE06 may leave it too narrow or closed, since the structure was relaxed without one, which can move the bonds that set it.", "The undoped values hang on the overlap, and the coefficient above all on the assumption that electrons and holes have the same relaxation time.", "The values without an axis are for grains of all orientations side by side. It can conduct under 5% as well along c as it does at best, so the coefficient there is of little use, and a few carriers of the other sign can set it.", "The highest power factor is sought among the dopings of 10¹⁷ to 10²¹ per cm³ that give the coefficient the carriers' own sign, and leave the Fermi level within 0.5 eV of the overlap. At 300, 600 and 900 K it is still rising at one of those limits. At 300, 600 and 900 K its coefficient is under 100 μV/K in size, so the carriers' own conduction of heat would leave a poor thermoelectric."]}, "run_times": {"this_property": ["r²SCAN+SOC single point with band energies, 4 runs (5 atoms, 800 k-points): from 7 s (bands at 142 k-points) to 10 s (bands at 262 k-points) on 16 vCPUs (AMD EPYC), summing to 34 s.", "BoltzTraP2, band interpolation and Boltzmann transport (5 atoms, 2 bands, 684 irreducible k-points): 38 s on 4 vCPUs (AMD EPYC).", "BoltzTraP2, band interpolation and search for valleys (5 atoms, 2 bands, 684 irreducible k-points): 30 s on 4 vCPUs (AMD EPYC).", "Together these used 14 vCPU-minutes."]}}